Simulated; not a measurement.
{"formula": "AgGaTe2", "space_group": "I-42d", "property": "the electronic permittivity and Born charges in a chosen functional, on the same structure", "method": {"name": "the electrons' response, starting from the crystal as relaxed in r²SCAN+rVV10", "program": "our DFT code", "settings": {"functional": "r2scan"}, "as_run": ["Our DFT code calculated the response to a field by perturbation theory in r²SCAN, on the structure from r²SCAN+rVV10."], "in_general": "Perturbation theory in the chosen functional, with no U, gives the electrons' response to a uniform field, with local fields and exchange and correlation. The structure and magnetic order stay the ground state's, so a difference between functionals is the electrons' alone. Against about 20 crystals' measurements, the mean permittivity in PBEsol was typically 10% high, in r²SCAN 4% high and in HSE06 2% off, more at narrow gaps. Our DFT code, or in a repeat VASP, gives the permittivity and the Born charges, and our own scripts impose the crystal's symmetry and the charges' sum rule, and take square roots for the indices."}, "notes": ["Our DFT code calculated the response to a field by perturbation theory in r²SCAN, on the structure from r²SCAN+rVV10."], "caution": "Some of these results are doubtful; see the notes after them.", "values": {"electronic_permittivity_in_r²SCAN": null, "refractive_index_in_r²SCAN": null, "birefringence_in_r²SCAN": null}, "structure": {"cell": {"a": 6.327, "c": 12.05}, "sites": [["Ag", "4a", 0, 0, 0], ["Ga", "4b", 0, 0, 0.5], ["Te", "8d", 0.2684, 0.25, 0.125]], "relaxed_in": "r²SCAN+rVV10", "starting_structure": "a measured one from the Crystallography Open Database"}, "notes_on_the_results": {"notes": ["This tool's values are printed only as calculated, and are too unsure to count as results. The response to a field didn't converge with the k-points. Our DFT code puts the error of ε∞ at 0.69.", "Electronic permittivity ε∞, with the ions held: 9.91 in the plane of a and b and 10.07 along c, with a mean of 9.97. Well below the gap and above the vibrations, the mean gives a refractive index of 3.157, and the birefringence is 0.025, with the higher index for a field along c.", "Born charges in e, as means over directions: Ag +1.09, Ga +2.60, Te −1.84 (principal values −2.59, −1.60 and −1.34)."]}, "run_times": {"this_calculation": ["Our DFT code, r²SCAN single point (8 atoms, 147 k-points): 21 s on 4 vCPUs (Intel Xeon).", "Our DFT code, r²SCAN DFPT permittivity and Born charges with their ground state (8 atoms, 147 k-points, 320-point k-mesh for the field's response in a reduced basis): 4.3 min on 16 vCPUs (Intel Xeon).", "Our DFT code, r²SCAN DFPT permittivity and Born charges with their ground state (8 atoms, 800 k-points, 1,920-point k-mesh for the field's response in a reduced basis): 15 min on 32 vCPUs (Intel Xeon).", "Together these used 9.0 vCPU-hours."]}}